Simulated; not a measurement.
{"formula": "InTaF6", "space_group": "R-3m", "property": "band gap", "method": {"name": "HSE06, without phonons or spin–orbit coupling, but for the values that name the coupling", "program": "dft", "known_error": "We have no test on such crystals, and in our tests on other compounds of early transition metals HSE06 was usually wider than the measured gap, mostly an edge of absorption, by 0.4 to 1.0 eV."}, "notes": ["The change that spin–orbit coupling makes to the gap is from HSE06 made self-consistent with it.", "Coordinates of k are in the reciprocal axes of the conventional cell."], "values": {"band_gap_eV": 4.82, "gap_type": "indirect", "valence_top_at": "zone-boundary point k = (0, 1, 0.5)", "conduction_bottom_at": "zone-boundary point k = (0.5, 0, 0.5)", "least_direct_gap_eV": 4.92, "least_direct_gap_at": "zone-boundary point k = (0, 1, 0.5)", "band_gap_with_spin_orbit_eV": 4.74, "least_direct_gap_with_spin_orbit_eV": 4.79}, "structure": {"cell": {"a": 7.703, "c": 7.903}, "sites": [["In", "3a", 0, 0, 0], ["Ta", "3b", 0, 0, 0.5], ["F", "18h", 0.1157, 0.8843, 0.6419]], "relaxed_in": "r²SCAN", "starting_structure": "a calculated one from the Alexandria database"}, "ground_state": {"method": "r²SCAN", "program": "dft", "energy_above_hull_meV_per_atom": 6, "band_gap_eV": 4.06, "band_gap_with_spin_orbit_eV": 3.95, "magnetic_order": "none"}, "notes_on_the_results": {"notes": ["The remaining notes are on the crystal's structure and ground state.", "The crystal lies 6 meV per atom above another structure of this formula, one built by analogy with a form of InTaCl₆, in space group P1."]}, "run_times": {"this_property": ["HSE06 single point with band energies, 2 runs (8 atoms, 54 k-points): 11 s (bands at 2 k-points) and 13 s (bands at 1 k-point) on 16 vCPUs (AMD EPYC).", "HSE06+SOC single point with band energies (8 atoms, 54 k-points, bands at 1 k-point): 41 s on 16 vCPUs (AMD EPYC).", "Together these used 17 vCPU-minutes."]}}